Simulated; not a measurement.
{"formula": "RbPdU2S4", "space_group": "Cmcm", "property": "electric field gradients and quadrupole couplings", "method": {"name": "r²SCAN", "program": "dft", "known_error": "In our tests on 74 crystals, none a known magnet or with a U, 83 quadrupole couplings lay typically 10% from the measured ones, but small ones can be far off, and in four salts with nearly degenerate d orbitals Fe's Mössbauer splittings were mostly 1.6 to 3 times too large."}, "notes": ["The gradients are for atoms at rest. Vzz is the tensor's principal value of largest size. A coupling is the size of eQVzz/h, for the isotope's tabulated quadrupole moment Q (Stone, IAEA, INDC(NDS)-0833, 2021). A site's number counts its element's sites in the structure's order.", "Spin–orbit coupling is left out, which can move the gradients at and beside U. In our tests it moved some heavy elements' by next to nothing, and Bi's in Bi₂Se₃ by over half.", "The gradients are those of the magnetic state, whose order, uneven filling of the orbitals or slight distortion can give a site a gradient or an asymmetry that the structure's symmetry forbids. Where it makes a site's atoms differ, the largest is given. An NQR line leaves out the hyperfine field of that order, which would split it.", "The remaining notes are on the crystal's structure and ground state.", "A partly filled 5f shell has several states in r²SCAN, and a calculation can end in one that is up to 0.1 eV per atom above the lowest, with another gap and another ranking of the magnetic orders. In our tests, r²SCAN's volumes for metals with moments on uranium ran from 4% too small to 7% too large.", "DFT can miss strong correlation in the 5f bands of uranium, so the real states at the Fermi level may be quite different.", "r²SCAN can give a metal moments that are too large, or that the real one lacks, and can choose the wrong order."], "caution": "Some of these results are doubtful; see the notes after them.", "values": {"sites": {"Rb": {"Vzz_1e21_V_per_m2": -2.15, "asymmetry": 0.5, "Vzz_axis": "along b", "isotope": "87Rb", "quadrupole_coupling_size_MHz": 6.95, "highest_NQR_line_MHz": 3.61}, "Pd": {"Vzz_1e21_V_per_m2": null}, "U": {"Vzz_1e21_V_per_m2": null}, "S1": {"Vzz_1e21_V_per_m2": 1.66, "asymmetry": 0.86, "isotope": "33S", "quadrupole_coupling_size_MHz": 2.78, "highest_NQR_line_MHz": 1.55}, "S2": {"Vzz_1e21_V_per_m2": 6.34, "asymmetry": 0.7, "isotope": "33S", "quadrupole_coupling_size_MHz": 10.6, "highest_NQR_line_MHz": 5.74}, "S3": {"Vzz_1e21_V_per_m2": 4.08, "asymmetry": 0.14, "isotope": "33S", "quadrupole_coupling_size_MHz": 6.85, "highest_NQR_line_MHz": 3.44}}}, "structure": {"cell": {"a": 4.062, "b": 13.828, "c": 13.947}, "sites": [["Rb", "4c", 0, 0.1109, 0.25], ["Pd", "4c", 0, 0.8375, 0.25], ["U", "8f", 0, 0.3664, 0.0665], ["S", "4a", 0, 0, 0], ["S", "4c", 0, 0.4335, 0.25], ["S", "8f", 0, 0.2628, 0.6047]], "relaxed_in": "r²SCAN", "starting_structure": "a calculated one from the Alexandria database"}, "ground_state": {"method": "r²SCAN", "program": "dft", "energy_above_hull_meV_per_atom": 12, "magnetic_order": "ferromagnetic"}, "notes_on_the_results": {"notes": ["In 10²¹ V/m², Vzz comes out as +5.15 (asymmetry 0.92) at Pd. That isn't given as a value, since it's what is left of large parts that cancel, on which our codes have disagreed.", "In 10²¹ V/m², Vzz comes out as +6.1 (asymmetry 0.08) at U. That isn't given as a value, since the f shell may be partly filled, and this calculation can't be relied on for which of its orbitals are filled.", "At S1, S2 and S3, a coarser mesh of k-points may change the gradient by up to a quarter, or by 0.04 × 10²¹ V/m² where it is small.", "Where the asymmetry is near 1, Vzz's sign and axis say little.", "The remaining notes are on the crystal's structure and ground state.", "The ground state's moments on uranium are the spins alone, without the orbital moments that spin–orbit coupling brings. The real moments on uranium, and their order, may be quite different, and in many such metals they vanish."]}, "run_times": {"this_property": ["r²SCAN single point with electric field gradients, 2 runs (16 atoms, spin-polarised): 3.2 min (240 k-points) and 7.5 min (576 k-points) on 16 vCPUs (Intel Xeon)."]}}